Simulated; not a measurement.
{"formula": "CaB3O3(OH)5·H2O", "space_group": "P-1", "property": "surface energy and band edges", "of": {"face": "(0 0 1)", "termination": "H, with H at 0.29 Å and O3H2 at 0.65 Å beneath it as cut"}, "method": {"name": "r²SCAN+rVV10 on a slab, with HSE06 for the band edges that are marked so", "program": "dft", "known_error": "In our tests on ten faces, ionisation energies were on average 0.4 eV off in HSE06 and 0.8 in r²SCAN, and up to 1.1 and 1.7 too low (MgO), and seven faces' affinities 0.3 and 0.4 eV off on average, and up to 0.9 and 1.2; the surface energy is untested."}, "notes": ["The band edges are the crystal's own, and leave out the face's states in the gap.", "Layers, chains or molecules can stay where the learned potential left them, with forces under the limit, so the outer atoms' moves are unsure.", "The cut breaks only hydrogen bonds, 9.8 H···O (1.79 to 1.84 Å) per nm², for the two new faces together.", "The slab is bare and stoichiometric. A learned potential (PET-OMat) chose its cut and starting positions, from which r²SCAN+rVV10 relaxed it, with its middle held. A reconstruction may have been missed.", "The remaining notes are on the crystal's structure and ground state.", "The gap in r²SCAN+rVV10 is typically 20 to 30% too narrow, by our tests."], "caution": "Some of these results are doubtful; see the notes after them.", "values": {"surface_energy_J_per_m2": 0.28, "ionisation_energy_eV": 6.92, "electron_affinity_eV": 0.71, "ionisation_energy_hse06_eV": 7.78, "electron_affinity_hse06_eV": 0.2, "gap_at_face_eV": 6.06, "empty_surface_states_below_conduction_bottom_eV": 0.15, "tensile_surface_stress_averaged_over_directions_N_per_m": 0.5, "outer_atoms_move_out_from_slab_middle_A": {"H": 0.07}}, "structure": {"cell": {"a": 6.416, "b": 6.546, "c": 8.17, "alpha": 86.74, "beta": 89.57, "gamma": 77.45}, "sites": [["Ca", "2i", 0.2446, 0.4907, 0.1237], ["H", "2i", 0.0538, 0.8734, 0.2854], ["H", "2i", 0.0603, 0.3345, 0.4013], ["H", "2i", 0.1516, 0.0404, 0.0849], ["H", "2i", 0.2242, 0.4552, 0.4748], ["H", "2i", 0.2699, 0.7593, 0.5604], ["H", "2i", 0.3344, 0.0795, 0.4001], ["H", "2i", 0.3574, 0.8214, 0.8442], ["B", "2i", 0.1684, 0.208, 0.8676], ["B", "2i", 0.3011, 0.5408, 0.7622], ["B", "2i", 0.4909, 0.1787, 0.6983], ["O", "2i", 0.0415, 0.8374, 0.1734], ["O", "2i", 0.1487, 0.437, 0.8453], ["O", "2i", 0.198, 0.6584, 0.6161], ["O", "2i", 0.2088, 0.1591, 0.0416], ["O", "2i", 0.2114, 0.3488, 0.3971], ["O", "2i", 0.3331, 0.0897, 0.7621], ["O", "2i", 0.3442, 0.929, 0.393], ["O", "2i", 0.3794, 0.6728, 0.8794], ["O", "2i", 0.4949, 0.3841, 0.7174]], "relaxed_in": "r²SCAN+rVV10", "starting_structure": "a measured one from the Crystallography Open Database", "slab": {"atoms": 120, "thickness_A": 24.5, "surface_cell": {"a": 6.42, "b": 6.55, "gamma": 77.4}}}, "ground_state": {"method": "r²SCAN+rVV10", "program": "dft", "energy_above_hull_meV_per_atom": 2, "magnetic_order": "none"}, "notes_on_the_results": {"notes": ["The lowest of the face's empty states lies only 0.86 eV under the vacuum level, and so may reach well outside the face.", "The gap is wider than any in our tests, so the band edges may be off by more than in those."]}, "run_times": {"this_property": ["The learned potential PET-OMat, first guess at the structure, which DFT may not use (40 atoms): 27 s on 4 vCPUs (AMD EPYC).", "The learned potential PET-OMat, screening and relaxations of candidate slabs, 5 runs: from 12 s (at most 128 atoms) to 9.8 min (at most 200 atoms, 1 face) on 16 vCPUs, summing to 31 min.", "r²SCAN+rVV10 relaxation in a fixed cell, 8 runs (cell with vacuum): from 20 s (80 atoms, 6 k-points, 7 steps) to 3.1 min (320 atoms, 4 k-points, 8 steps) on 16 vCPUs, summing to 9.2 min.", "r²SCAN+rVV10 single point, 15 runs: from 6 s (40 atoms, 48 k-points) to 1.9 min (320 atoms, 4 k-points, cell with vacuum) on 16 vCPUs, summing to 7.1 min.", "r²SCAN+rVV10 single point with band energies, 6 runs: from 5 s (40 atoms, 18 k-points, bands at 1 k-point) to 4.5 min (320 atoms, 4 k-points, bands at 14 k-points, cell with vacuum) on 16 vCPUs, summing to 7.7 min.", "HSE06 single point with band energies (40 atoms, 18 k-points, bands at 1 k-point): 15 s on 16 vCPUs (AMD EPYC).", "HSE06 single point, 4 runs (cell with vacuum): from 30 s (80 atoms, 4 k-points) to 3.3 min (200 atoms, 2 k-points) on 16 vCPUs (AMD EPYC), summing to 5.1 min.", "Together these used 16 vCPU-hours.", "These runs were for 4 cuts of its faces together."]}}